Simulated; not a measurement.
{"formula": "Cu2ZnGeS4", "space_group": "Pmn2_1", "property": "point defect", "of": {"defect": "Ge on Zn's site"}, "method": {"name": "HSE06 supercell at one k-point, with the atoms held where r²SCAN left them after a search in PBEsol, and corrected for its size", "program": "VASP 6.6.1, with our DFT code for the band gap and the permittivities, and pydefect 0.10.1 for the correction", "known_error": "This sort of defect wasn't checked systematically, but donors' levels deeper than 0.1 eV were 0.3 eV from measured ones on average, and anion vacancies' 0.5 eV."}, "notes": ["Charges from +2 to 0 were calculated, in a supercell of 64 atoms whose images lie 11.6 Å apart. There, at one mean-value k-point, away from Γ, VASP relaxed nine defect structures with PBEsol, and then, with r²SCAN, the best at each charge that the defect held. A relaxation stops, often at its first step in the second functional, once it is predicted to gain under 4 meV more in the first or 8 meV in the second, and that gain is counted. One that runs out of steps may have up to 50 meV left. The size correction (after Kumagai and Oba) uses a static permittivity of 9.3 to 10.2 by axis.", "Only the nearest neighbours are listed, so longer bonds may be left out.", "The remaining notes are on the crystal's structure and ground state.", "A real form can lie above another if it is made at high pressure or temperature. DFT can also misrank two forms, as r²SCAN puts rutile above anatase, and hcp Co above bcc.", "r²SCAN puts Cu's and Ag's filled d levels too high, so such a compound's gap is typically 0.6 to 1.1 eV too narrow, and can close."], "caution": "Some of these results are doubtful; see the notes after them.", "values": {"host_band_gap_eV": 1.77, "stable_charges": [2, 1, 0], "further_charges_may_be_stable": true, "transition_levels": [{"charges": "+2/+1", "above_valence_band_eV": 0.3, "below_conduction_band_eV": 1.47}, {"charges": "+1/0", "above_valence_band_eV": 0.36, "below_conduction_band_eV": 1.41}]}, "structure": {"cell": {"a": 7.414, "b": 6.482, "c": 6.17}, "sites": [["Cu", "4b", 0.2492, 0.17, 0], ["Zn", "2a", 0, 0.3437, 0.4924], ["Ge", "2a", 0, 0.6672, 0.9924], ["S", "2a", 0, 0.341, 0.8723], ["S", "2a", 0, 0.678, 0.3571], ["S", "4b", 0.2441, 0.8379, 0.8686]], "relaxed_in": "r²SCAN", "starting_structure": "a calculated one from the Materials Project"}, "ground_state": {"method": "r²SCAN", "program": "our DFT code", "energy_above_hull_meV_per_atom": 6, "magnetic_order": "none"}, "notes_on_the_results": {"notes": ["VASP then ran HSE06 on three of the defect's structures and on the perfect cell, with the atoms held. Those are the states that were stable in r²SCAN or might become so, and the hybrid hasn't tested any other charge. The valence-band top is the perfect cell's highest level, moved by r²SCAN's step from its k-point to the true top, and the gap of 1.8 eV is HSE06's by our DFT code.", "As the Fermi level rises through the gap, the defect's charge goes from +2 to +1, then 0. (+2/+1) lies 0.30 eV above the valence-band top and 1.47 eV below the conduction-band bottom. (+1/0) lies 0.36 eV above the valence-band top and 1.41 eV below the conduction-band bottom. No negative state was found to be stable in the gap.", "Counting from the valence-band top, the study from r²SCAN's energies, in the same gap, has (+2/+1) at 0.33 eV; (+1/0) at 0.52 eV.", "At a charge of +2, it has 4 S at 2.28 to 2.32 Å, where Zn had 4 S at 2.32 to 2.36 Å. At a charge of +1, with one unpaired electron and 77% of the atoms' spin on one Ge and four S, it has 4 S at 2.42 to 2.47 Å, where Zn had 4 S at 2.32 to 2.36 Å. At a charge of 0, it has 4 S at 2.53 to 2.58 Å, where Zn had 4 S at 2.32 to 2.36 Å.", "No run was made at a negative charge, since the search stops where PBEsol shows no level of the defect's own for more electrons, so such a state isn't ruled out.", "The charge +1 is stable by only 0.03 eV, which is within this method's error, so it may not be stable at all.", "The remaining notes are on the crystal's structure and ground state.", "The crystal lies 6 meV per atom above another structure of this formula, one from our own calculations in space group I-4."]}, "run_times": {"this_property": ["Our DFT code, r²SCAN single point (16 atoms, 36 k-points): 16 s on 4 vCPUs (AMD EPYC).", "Our DFT code, HSE06 single point with band energies (16 atoms, 54 k-points, bands at 1 k-point): 2.0 min on 16 vCPUs (AMD EPYC).", "Our DFT code, r²SCAN single point with band energies (16 atoms, 64 k-points, bands at 4 k-points): 22 s on 4 vCPUs (AMD EPYC).", "Our DFT code, r²SCAN DFPT Γ-point phonons, permittivity and Born charges with their ground state (16 atoms, 96 k-points, 294-point k-mesh for the density and further k-points of its own for the field's response): 3.4 min on 16 vCPUs (AMD EPYC).", "pydefect, finite-size charge corrections, 8 runs: 2 to 3 s each on 4 vCPUs, summing to 19 s.", "Its runs, timed or not, include those on the perfect crystal, and the semilocal search for the defect's structures."]}}